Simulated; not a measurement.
{"formula": "Be2SnGeP4", "space_group": "I-4", "property": "point defect", "of": {"defect": "P vacancy"}, "method": {"name": "HSE06 supercell at one k-point, with the atoms held where r²SCAN left them after a search in PBEsol, and corrected for its size", "program": "VASP 6.6.1, with our DFT code for the band gap and the permittivities, and pydefect 0.10.1 for the correction", "known_error": "Seven anion vacancies' levels were 0.5 eV from measured ones on average."}, "notes": ["Charges from +3 to −1 were calculated, in a supercell of 48 atoms whose images lie 9.9 Å apart. There, at one mean-value k-point, away from Γ, VASP relaxed twelve defect structures with PBEsol, and then, with r²SCAN, the best at each charge that the defect held. A relaxation stops, often at its first step in the second functional, once it is predicted to gain under 4 meV more in the first or 8 meV in the second, and that gain is counted. One that runs out of steps may have up to 50 meV left. The size correction (after Kumagai and Oba) uses a static permittivity of 11.3 to 11.4 by axis.", "The remaining notes are on the crystal's structure and ground state.", "The gap in r²SCAN is typically 20 to 30% too narrow, by our tests."], "structure": {"cell": {"a": 5.298, "c": 10.646}, "sites": [["Be", "2a", 0, 0, 0], ["Be", "2c", 0, 0.5, 0.25], ["Sn", "2b", 0, 0, 0.5], ["Ge", "2d", 0, 0.5, 0.75], ["P", "8g", 0.2121, 0.235, 0.1302]], "relaxed_in": "r²SCAN", "starting_structure": "a calculated one from the Open Quantum Materials Database"}, "values": {"host_band_gap_eV": 1.63, "stable_charges": [1, 0, -1], "transition_levels": [{"charges": "+1/0", "above_valence_band_eV": 0.65, "below_conduction_band_eV": 0.98}, {"charges": "0/-1", "above_valence_band_eV": 1.13, "below_conduction_band_eV": 0.5}]}, "ground_state": {"method": "r²SCAN", "program": "our DFT code", "energy_above_hull_meV_per_atom": 15, "magnetic_order": "none"}, "notes_on_the_results": {"notes": ["VASP then ran HSE06 on three of the defect's structures and on the perfect cell, with the atoms held. Those are the states that were stable in r²SCAN or might become so, and the hybrid hasn't tested any other charge. The valence-band top is the perfect cell's highest level, moved by r²SCAN's step from its k-point to the true top, and the gap of 1.6 eV is HSE06's by our DFT code. These values leave out spin–orbit coupling, which narrows the ground state's gap by 0.03 eV.", "As the Fermi level rises through the gap, the defect's charge goes from +1 to 0, then −1. (+1/0) lies 0.65 eV above the valence-band top and 0.98 eV below the conduction-band bottom. (0/−1) lies 1.13 eV above the valence-band top and 0.50 eV below the conduction-band bottom.", "Counting from the valence-band top, the study from r²SCAN's energies, in the same gap, has (+1/0) at 0.58 eV; (0/−1) at 1.11 eV.", "At a charge of +1, its 2 nearest Be (at first 2.18 to 2.20 Å away) move about 0.4 Å outwards, its nearest Ge (at first 2.35 Å away) moves about 0.1 Å inwards, and its nearest Sn (at first 2.49 Å away) moves about 0.35 Å inwards. At a charge of 0, with one unpaired electron and 53% of the atoms' spin on one Ge and one Sn, its 2 nearest Be (at first 2.18 to 2.20 Å away) move about 0.4 Å outwards, its nearest Ge (at first 2.35 Å away) moves about 0.15 Å inwards, and its nearest Sn (at first 2.49 Å away) moves about 0.4 Å inwards. At a charge of −1, its 2 nearest Be (at first 2.18 to 2.20 Å away) move about 0.3 Å outwards, its nearest Ge (at first 2.35 Å away) moves about 0.2 Å inwards, and its nearest Sn (at first 2.49 Å away) moves about 0.5 Å inwards."]}, "run_times": {"this_property": ["Our DFT code, r²SCAN single point (8 atoms, 75 k-points): 8 s on 4 vCPUs (Intel Xeon Platinum 8259CL).", "Our DFT code, HSE06 single point with band energies, 2 runs (8 atoms, 5×5×5 k-mesh): 53 s (bands at 1 k-point) and 65 s (bands at 3 k-points) on 16 vCPUs (Intel Xeon).", "Our DFT code, r²SCAN single point with band energies (8 atoms, 128 k-points, bands at 4 k-points): 6 s on 4 vCPUs (AMD EPYC).", "Our DFT code, r²SCAN DFPT Γ-point phonons, permittivity and Born charges with their ground state (8 atoms, 144 k-points, further k-points of its own for the field's response): 26 s on 16 vCPUs (AMD EPYC).", "pydefect, finite-size charge corrections, 13 runs: 1 to 3 s each on 4 vCPUs, summing to 19 s.", "Its runs, timed or not, include those on the perfect crystal, and the semilocal search for the defect's structures."]}}